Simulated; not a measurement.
{"formula": "FrRh(SO4)2", "space_group": "P-1", "property": "electric field gradients and quadrupole couplings", "method": {"name": "r²SCAN", "program": "dft", "known_error": "In our tests on 74 crystals, 83 quadrupole couplings of various elements lay typically 10% from the measured ones, and within 25% four times in five, though small ones can be far off."}, "notes": ["The gradients are for atoms at rest. Vzz is the tensor's principal value of largest size. A coupling is the size of eQVzz/h, for the isotope's tabulated quadrupole moment Q (Stone, IAEA, INDC(NDS)-0833, 2021). A site's number counts its element's sites in the structure's order.", "We haven't compared a gradient at Fr with measurement, so the known error doesn't cover it.", "The values leave out spin–orbit coupling.", "The remaining notes are on the crystal's structure and ground state.", "Nearly all the compounds of Fr from which the hull is built are copies of like elements' compounds, so a missing competing phase is likelier than usual.", "In our tests on compounds of Rh, Ir, Pd, Pt or Au with oxygen or a halogen, the gap in r²SCAN was typically 30 to 50% narrower than HSE06's, which may itself be too wide."], "values": {"sites": {"Fr": {"Vzz_1e21_V_per_m2": 14.7, "asymmetry": 0.61}, "Rh": {"Vzz_1e21_V_per_m2": -2.09, "asymmetry": 0.37}, "S": {"Vzz_1e21_V_per_m2": -2.39, "asymmetry": 0.12, "isotope": "33S", "quadrupole_coupling_size_MHz": 4.01, "highest_NQR_line_MHz": 2.01}, "O1": {"Vzz_1e21_V_per_m2": 14.4, "asymmetry": 0.56, "Vzz_axis": "towards a neighbouring S", "isotope": "17O", "quadrupole_coupling_size_MHz": 8.89, "highest_NQR_line_MHz": 2.53}, "O2": {"Vzz_1e21_V_per_m2": 15.2, "asymmetry": 0.52, "Vzz_axis": "towards a neighbouring S", "isotope": "17O", "quadrupole_coupling_size_MHz": 9.41, "highest_NQR_line_MHz": 2.69}, "O3": {"Vzz_1e21_V_per_m2": 15.6, "asymmetry": 0.39, "Vzz_axis": "at 12° to its shortest bond (to S)", "isotope": "17O", "quadrupole_coupling_size_MHz": 9.67, "highest_NQR_line_MHz": 2.82}, "O4": {"Vzz_1e21_V_per_m2": 12.6, "asymmetry": 0.07, "Vzz_axis": "towards a neighbouring S", "isotope": "17O", "quadrupole_coupling_size_MHz": 7.79, "highest_NQR_line_MHz": 2.34}}}, "structure": {"cell": {"a": 4.806, "b": 4.908, "c": 8.983, "alpha": 74.57, "beta": 78.16, "gamma": 63.66}, "sites": [["Fr", "1a", 0, 0, 0], ["Rh", "1h", 0.5, 0.5, 0.5], ["S", "2i", 0.1776, 0.2203, 0.3258], ["O", "2i", 0.1676, 0.5881, 0.6855], ["O", "2i", 0.2239, 0.8872, 0.3576], ["O", "2i", 0.2746, 0.2678, 0.4589], ["O", "2i", 0.3355, 0.3002, 0.1764]], "relaxed_in": "r²SCAN", "starting_structure": "a guess, made by putting other elements into another crystal's structure, with its cell estimated from like compounds, by learned potentials and a fit to DFT's volumes"}, "ground_state": {"method": "r²SCAN", "program": "dft", "energy_above_hull_meV_per_atom": 0, "magnetic_order": "none"}, "notes_on_the_results": {"notes": ["By Löwdin's projections, O1's p orbital along the axis of Vzz holds 1.42 electrons, and the two across it 1.77 each on average; O2's p orbital along the axis of Vzz holds 1.42 electrons, and the two across it 1.78 each on average; O3's p orbital along the axis of Vzz holds 1.42 electrons, and the two across it 1.78 each on average. These counts move charge from anions to cations, so they compare only between sites with like neighbours, and to about 0.03 electron. In our tests such counts followed large changes of a gradient, but not always those of about 10%."]}, "run_times": {"this_property": ["r²SCAN single point with electric field gradients (12 atoms, 224 k-points): 20 s on 16 vCPUs (Intel Xeon).", "r²SCAN single point (12 atoms, 224 k-points): 18 s on 16 vCPUs (Intel Xeon).", "Together these used 10 vCPU-minutes."]}}